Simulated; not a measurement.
{"film": "amorphous In–Ga–Zn oxide (In:Ga:Zn = 10:1:1)", "defect": "one added H", "method": "Plane-wave PAW DFT in VASP 6.6.1, with the potentials In_d, Ga_d_GW, Zn, O and H, at 450 eV, in a periodic amorphous cell of about 72 metal atoms, made self-consistent at the one k-point (¼, ¼, ¼). Each run begins with a rough one in PBEsol, which in a charged cell gives a BRMIX warning, as it starts from neutral atoms. Every run is a single point at a structure that r²SCAN relaxed in our DFT code, in a cell that a learned potential had quenched. A defect's structure is a minimum from a search about one site. It needn't be the lowest there, nor its charge the stable one. The cell has one defect for about 100 O, and a uniform background cancels any charge. Its O are matched to the perfect film's by the least movement, which also names any vacant site, and a distance from the defect is from the nearest of that site and its H. The O K edge is the absorption of X-rays by one O's 1s electron, in the dipole approximation, as the mean of three polarisations. The cell is made self-consistent, without spin, with a whole 1s electron or half of one taken from that O and from the cell, in the meta-GGA r²SCAN or LAK. With that density held, the empty levels are found at four special k-points. A line's energy is its level, plus the cost in total energy of the whole hole in the same functional, plus one constant for each method, which puts crystalline ZnO's highest peak at 537.6 eV, the median of seven published spectra, which span 1.1 eV. Lines are Gaussians, 1 eV wide at half height, and there are no vibrations or excitations of a second electron. Everything is for 528 to 548 eV. The edge is where the cross-section first reaches 0.25 Mb, the mean energy is weighted by it, and a peak is a maximum that stands out by 3% of the highest. An initial-state shift is the depth of r²SCAN's 1s level with no hole, less the mean in the perfect cell. For that, the levels of the half of the atoms that lie furthest from the defect are aligned with the perfect cell's. The O is the hydroxyl's, or at a vacancy the one within 4 Å whose level the vacancy changes most, up or down. It's compared with the O at the same site of the perfect film. A film's spectrum would be the mean over all its O. The initial-state shifts aren't corrected for the charged defect's periodic images or background. In, Ga and Zn count as bonded to O within 2.65, 2.35 and 2.5 Å, and to H within 2.45, 2.2 and 2.25, and H to O within 1.3.", "film's_making": "The film is modelled by 7 cubic, periodic and stoichiometric cells of 177 atoms, with no surface and no hydrogen of their own. A learned potential cooled each from a melt, at 30 K/ps from 1,900 to 700 K, at no pressure. Most compositions were cooled more slowly, but those like this one then tend to crystallise. 1 more of this film's cells was dropped for beginning to crystallise. r²SCAN relaxed the cells to zero pressure, though a cube keeps a shear stress of about 1 GPa, and aged them: it put a vacancy (neutral, and +2) or a proton at each O, or a hydride beside each metal atom, relaxed, undid that and relaxed again, and kept any form that was over 0.04 eV lower with no O–O or metal–metal bond. A wider search can still find lower ones. A sputtered or ALD film isn't made so, and its structure may differ.", "known_errors": "At three sites in r²SCAN with a whole hole, a 3×3×3 mesh in place of the four k-points changed the cross-section by 1% on average, and moved the edge and peaks by at most 0.1 eV, though a faint peak can come or go. No larger cell was tried, and no second code has repeated a spectrum.", "lab_check": "Six measured peaks of crystalline β-Ga₂O₃, In₂O₃ and Mg(OH)₂ were compared with our nearest ones. On the scale that we had fixed beforehand, from the highest peaks of ZnO and MgO, r²SCAN's with a whole hole were 1.0 eV off on average, or 30% of the peaks' spacing, which misses our bar of 15%. That matched different peaks of MgO, so after seeing the spectra we set the scale here on ZnO alone. On it the miss is 0.5 eV (15%) with a whole hole in either functional, which is no fresh test. Half a hole does as well on the oxides, but gives no separate first peak in the hydroxide. The heights weren't checked, and we found no measured spectrum of a film like these or of a defect.", "series": "O K edges: added H atoms in amorphous In–Ga–Zn oxide (In:Ga:Zn = 10:1:1)", "cell": {"name": "cell 2, site 141", "atoms_with_no_defect": "In60 Ga6 Zn6 O105", "side_Å": 13.31, "film's_density_g/cm³": 6.57}, "charge": "+1", "hydrogen_is": "a hydroxyl", "atoms_within_4_Å_of_the_defect_or_described_below,_by_their_numbers_in_this_cell,_xyz_in_Å": "H 177: 0.00 0.00 0.00; O 97: 0.32 0.86 -0.36; O 149: -1.15 -1.41 0.27; In 41: -0.01 0.65 -2.50; In 51: -0.52 2.39 0.95; O 136: 1.96 -0.65 1.86; In 20: -2.96 -0.10 0.00; O 171: 0.20 -1.40 -2.71; In 3: 0.87 -2.53 1.51; O 104: -2.46 1.90 0.40; In 9: -1.36 -2.34 -1.68; O 141: 1.49 -2.79 -0.43; Ga 65: 0.75 0.02 3.11; O 110: -0.24 1.49 2.82; O 148: -2.12 0.74 -2.34; O 125: -0.30 -1.56 3.13; In 8: 2.23 -1.98 -2.18; In 15: 3.65 0.06 0.75; In 18: -2.11 -2.42 1.91; O 98: 1.24 3.47 0.64; O 89: 0.70 2.57 -2.64; O 112: 3.53 1.44 -0.82; O 137: 2.49 -0.02 -3.06", "about_this_form": ["The film doesn't go back once this defect is undone, so its changes include a lasting rearrangement."], "O": "atom 97", "is": "a hydroxyl's O", "neighbours_(and_how_many_O_each_metal_has)": "In at 2.18 Å (5 O), In at 2.19 Å (5 O); H at 0.982 Å", "from_the_defect_Å": 0.98, "in_the_perfect_film": "In at 2.17 Å (6 O), In at 2.18 Å (5 O), In at 2.33 Å (7 O), In at 2.59 Å (6 O)", "moved_from_there_Å": 0.66, "initial-state_shift_in_r²SCAN_eV": 0.33, "of_which_the_change_from_the_perfect_film_eV": 0.59, "absorption_in_the_perfect_film": {"cross-section_in_Mb_at_every_0.5_eV_from_528_eV": {"r²SCAN, whole hole": "0.00 0.00 0.00 0.01 0.04 0.12 0.30 0.60 0.95 1.19 1.06 0.69 0.50 0.47 0.46 0.49 0.60 0.73 0.74 0.68 0.59 0.48 0.41 0.42 0.47 0.52 0.49 0.42 0.38 0.37 0.33 0.32 0.34 0.35 0.33 0.31 0.31 0.34 0.37 0.37 0.38", "r²SCAN, half a hole": "0.00 0.00 0.01 0.03 0.09 0.19 0.36 0.63 1.00 1.29 1.18 0.88 0.69 0.58 0.53 0.60 0.78 0.90 0.92 0.84 0.69 0.55 0.51 0.55 0.62 0.63 0.56 0.51 0.48 0.43 0.39 0.39 0.40 0.38 0.35 0.34 0.36 0.40 0.39 0.39 0.44", "LAK, whole hole": "0.00 0.00 0.00 0.01 0.04 0.13 0.33 0.62 0.95 1.16 1.03 0.68 0.50 0.46 0.45 0.48 0.59 0.72 0.71 0.64 0.55 0.45 0.39 0.39 0.45 0.50 0.48 0.41 0.37 0.36 0.33 0.32 0.34 0.35 0.33 0.31 0.31 0.35 0.38 0.37 0.39"}, "peaks_in_eV_(and_Mb)": {"r²SCAN, whole hole": "532.6 (1.20), 536.7 (0.75), 540.6 (0.52)", "r²SCAN, half a hole": "532.6 (1.31), 536.8 (0.92), 540.3 (0.64)", "LAK, whole hole": "532.5 (1.16), 536.7 (0.73), 540.6 (0.50)"}, "edge_eV": {"r²SCAN, whole hole": 530.89, "r²SCAN, half a hole": 530.71, "LAK, whole hole": 530.84}, "mean_energy_eV": {"r²SCAN, whole hole": 537.93, "r²SCAN, half a hole": 537.88, "LAK, whole hole": 537.92}}, "absorption_with_the_defect": {"cross-section_in_Mb_at_every_0.5_eV_from_528_eV": {"r²SCAN, whole hole": "0.00 0.00 0.00 0.00 0.00 0.00 0.00 0.01 0.05 0.15 0.30 0.44 0.61 0.68 0.66 0.68 0.87 1.12 1.14 1.00 0.89 0.94 1.09 1.03 0.85 0.70 0.59 0.54 0.49 0.45 0.43 0.41 0.39 0.34 0.30 0.31 0.30 0.27 0.29 0.32 0.31", "r²SCAN, half a hole": "0.00 0.00 0.00 0.00 0.00 0.00 0.01 0.04 0.10 0.19 0.28 0.40 0.54 0.59 0.56 0.54 0.65 0.79 0.88 0.87 0.85 0.95 1.10 1.16 1.16 1.15 1.09 0.91 0.76 0.67 0.61 0.56 0.50 0.42 0.41 0.39 0.35 0.35 0.38 0.37 0.36", "LAK, whole hole": "0.00 0.00 0.00 0.00 0.00 0.00 0.00 0.01 0.04 0.13 0.27 0.40 0.56 0.69 0.73 0.73 0.87 1.14 1.19 1.03 0.88 0.88 1.02 1.00 0.82 0.68 0.57 0.53 0.50 0.46 0.43 0.41 0.39 0.35 0.30 0.30 0.30 0.28 0.28 0.31 0.31"}, "peaks_in_eV_(and_Mb)": {"r²SCAN, whole hole": "536.7 (1.17), 539.1 (1.10)", "r²SCAN, half a hole": "534.5 (0.59), 537.1 (0.88), 539.7 (1.16)", "LAK, whole hole": "536.8 (1.21), 539.2 (1.04)"}, "edge_eV": {"r²SCAN, whole hole": 532.84, "r²SCAN, half a hole": 532.83, "LAK, whole hole": 532.92}, "mean_energy_eV": {"r²SCAN, whole hole": 539.13, "r²SCAN, half a hole": 539.78, "LAK, whole hole": 539.13}}, "change_from_the_perfect_film_eV": {"edge": {"r²SCAN, whole hole": 1.95, "r²SCAN, half a hole": 2.12, "LAK, whole hole": 2.09}, "mean energy": {"r²SCAN, whole hole": 1.2, "r²SCAN, half a hole": 1.91, "LAK, whole hole": 1.21}}, "run_times": ["r²SCAN ground state, with core levels and field gradients, in VASP, 2 runs (177 to 178 atoms): 630 to 729 s each on 16 vCPUs (AMD EPYC, Intel Xeon).", "r²SCAN single point with a core hole, and its absorption at that density, in VASP, 2 runs (177 to 178 atoms): 1,816 to 1,949 s each on 16 vCPUs (AMD EPYC, Intel Xeon).", "r²SCAN single point with half a core hole, and its absorption at that density, in VASP, 2 runs (177 to 178 atoms): 3,626 to 4,721 s each on 16 vCPUs (AMD EPYC, Intel Xeon).", "LAK single point with a core hole, and its absorption at that density, in VASP, 2 runs (177 to 178 atoms): 1,128 to 3,037 s each on 16 vCPUs (AMD EPYC).", "LAK ground state, with core levels and field gradients, in VASP, 2 runs (177 to 178 atoms): 697 to 1,179 s each on 16 vCPUs (AMD EPYC, Intel Xeon)."]}